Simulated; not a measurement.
{"material": "a (110) superlattice of rock-salt MgO and ZnO, with 2 and 2 planes of cations in turn, stress-free", "wanted": "its permittivity, soft modes and gap, as a capacitor's dielectric", "series": ["a (110) superlattice of rock-salt MgO and another oxide, with 2 and 2 planes of cations in turn, stress-free: that oxide changes", "a (hkl) superlattice of rock-salt MgO and ZnO, with 2 and 2 planes of cations in turn, stress-free: the layers' plane changes", "a (110) superlattice of rock-salt MgO and ZnO, stress-free: the number of planes of each changes"], "method": "Plane-wave PAW DFT in VASP 6.6.1 (a patched build, r10), at 0 K and without spin, in a neutral periodic cell, Mg₄Zn₄O₈. It has a cutoff of 600 eV, mostly the GW potentials, a correction for Pulay stress, and 24 k-points, moved a quarter of a step off Γ. The learned potential PET-MAD searched for distortions from 34 shaken starts, and PBEsol relaxed its lowest minimum. Each functional relaxed the atoms and the lattice itself, and went on downhill wherever a vibration at Γ was unstable, alone or with a strain, whose stiffness was taken from the learned potential. So only distortions with this cell's period were tried. Force constants are by central differences: along all 45 directions in PBEsol, and along the soft and polar ones (5 in r²SCAN+rVV10 and 5 in the LDA) in the others, with PBEsol's between the rest. Optical permittivities and Born charges are by perturbation theory, which VASP doesn't have for meta-GGAs. So each permittivity that is labelled r²SCAN+rVV10 has that functional's structure and forces, but PBEsol's optical part and Born charges on that structure. For fields of 1 MV/cm, the atoms are relaxed at fixed strain under the field's forces on their zero-field Born charges, with the symmetry that the field leaves. Gaps are on a finer mesh through Γ. A hybrid's is for the r²SCAN+rVV10 structure, as PBEsol's gap there plus the hybrid's change from it on a coarse mesh. The dielectric-dependent hybrid is PBE0 with its share of exact exchange set to 1 over PBEsol's mean optical permittivity there. In r²SCAN+rVV10 the force on an atom of Zn has a numerical ripple as it crosses the real-space grid. That was measured by sliding the whole crystal rigidly, at one k-point, and taken off the force constants, though some of it remains in the structure and in the values in a field. ", "definitions": "Permittivities are relative and at fixed strain, for one domain with classical ions at 0 K, and have no part from moving walls, hopping defects or carriers. a, b and c are the conventional axes of the ideal rock-salt structure, as this cell deforms them. Where it shears them, values along a, b and c are along the three perpendicular directions that lie nearest to them. A mean is a third of the trace. A numerical range is for every force constant being 0.1 eV/Å² stiffer or softer, and a permittivity is given as over a value where a direction that carries a dipole is too flat to resolve. The permittivity between two fields is the change in electric displacement over the change in field, each applied to the relaxed cell. An axis's soft mode is the lowest transverse vibration that gives at least a tenth of the ions' permittivity along it, or else the one that gives most. Where several give about a tenth, a slight change in the forces can change which that is. A negative frequency is an imaginary one. A polar distortion is one that allows a polarisation which the ions on their ideal sites wouldn't, and may be only a dopant's off-centring. Shifts are from the nearest ideal sites, less the anions' mean shift. Their polarisation has no part from the electrons, and includes that of the atoms that move around a dopant or vacancy, which isn't ferroelectricity. Space groups hold within 0.012 Å, and coordinations are Hoppe's effective ones. A cell's framework is the bonds of the cations on Mg's sites, up to 1.3 times each one's mean length. The cell counts as its phase while it keeps most of the ideal framework's bonds, gains few others, and keeps roughly its shape, so it may be tilted, distorted, or rebuilt around a dopant.", "known_errors": ["Against measurements, where the first method is judged by marks that were set beforehand. In these checks alone, a cell with any polar distortion counts as having a 1/ε of 0, since none of the measured crystals is ferroelectric.", "1/ε of rock-salt oxides at room temperature, in r²SCAN+rVV10, PBEsol and the LDA: 4 values are off by a mean 20%, 32% and 29%, or with signs −18%, −32% and −27% (mark 20%). That passes.", "1/ε between undoped oxides or their axes, in r²SCAN+rVV10, PBEsol and the LDA: 20 changes are off by 23%, 24% and 26% of their mean size (mark 50%); the sign is right in 20, 20 and 20 of 20 (mark 80%). That passes. Scored again afterwards, with each polar cell's own permittivity: 20 changes are off by 24%, 26% and 26% of their mean size; the sign is right in 20, 19 and 20 of 20.", "The permittivity in a field has no check against measurements for such oxides.", "Undoped oxides' soft modes at room temperature, in r²SCAN+rVV10, PBEsol and the LDA: 11 values are off by a mean 17%, 27% and 15%, or with signs −14%, −27% and −9% (mark 15%). That misses.", "Undoped oxides' lattice constants at room temperature, in r²SCAN+rVV10, PBEsol and the LDA: 12 values are off by a mean 0.2%, 0.3% and 1.2%, or with signs −0.2%, −0.3% and −1.2% (mark 0.5%). That passes.", "Undoped oxides' optical permittivity, which for the first method is PBEsol's on its structure, in r²SCAN+rVV10, PBEsol and the LDA: 7 values are off by a mean 15%, 16% and 15%, or with signs 15%, 16% and 15% (mark 10%). That misses.", "Undoped oxides' gaps, mostly optical ones, in HSE06, the dielectric-dependent hybrid, r²SCAN+rVV10, PBEsol and the LDA: 18 values are off by a mean 8%, 6%, 29%, 42% and 40%, or with signs −2.6%, 3.0%, −29%, −42% and −40% (mark 10%); 11 changes are off by 38%, 20%, 38%, 48% and 43% of their mean size (mark 50%); the sign is right in 10, 11, 10, 9 and 10 of 11 (mark 80%). That passes.", "No superlattice has a check against measurements.", "Measured films of about Mg₁₃Be₃O₁₆ have a permittivity of 18 (Lee and others), nearly twice MgO's, which this method misses: r²SCAN+rVV10 gives about 9.6, against MgO's 9.5.", "A finer k-mesh moved a soft mode's force constant by up to 0.1 eV/Å² in rutile, anatase and SrTiO₃, which is about 3% of a permittivity of 100, and 30% of one of 1,000. Equivalent axes can differ by as much. Four cases were repeated whole on finer meshes, which moved their gaps by under 1%.", "In the first 63 repeats in Quantum ESPRESSO, with other potentials, PBEsol's 1/ε differed by a median 3%. Soft crystals differed more: KTaO₃'s permittivity was about 330 here and 2,500 there, and BaO's 109 and 75.", "The learned potential slightly favours polar forms. Of the first 135 cells that were searched again from another seed, two ended lower, by 1 and 4 meV per formula unit. "], "static_permittivity_normal_to_the_layers": {"r²SCAN+rVV10": 13.7, "PBEsol": 14.9, "LDA": 13.8}, "static_permittivity_along_a_b_c": {"r²SCAN+rVV10": [14.8, 14.8, 14.4], "PBEsol": [16.5, 16.5, 16.0], "LDA": [15.2, 15.2, 14.9]}, "mean_static_permittivity": {"r²SCAN+rVV10": 14.7, "PBEsol": 16.3, "LDA": 15.1}, "principal_static_permittivities": {"r²SCAN+rVV10": [13.7, 14.4, 16.0], "PBEsol": [14.9, 16.0, 18.0], "LDA": [13.8, 14.9, 16.6]}, "optical_permittivity_along_a_b_c": {"PBEsol on the r²SCAN+rVV10 structure": [4.02, 4.02, 4.2], "PBEsol": [4.04, 4.04, 4.22], "LDA": [3.92, 3.92, 4.1]}, "normal to the layers": {"static_permittivity's_numerical_range": {"r²SCAN+rVV10": [13.6, 13.8], "PBEsol": [14.8, 15.1], "LDA": [13.7, 14.0]}, "permittivity_between_fields_of_±1_MV_per_cm": {"r²SCAN+rVV10": 13.7, "PBEsol": 14.9, "LDA": 13.9}, "polarisation_gained_in_each_field_uC_per_cm2": {"r²SCAN+rVV10": [1.12, 1.12], "PBEsol": [1.23, 1.23], "LDA": [1.14, 1.14]}, "energy_stored_in_each_field_J_per_cm3": {"r²SCAN+rVV10": [0.56, 0.56], "PBEsol": [0.62, 0.62], "LDA": [0.57, 0.57]}}, "soft_mode_along_a_b_c_per_cm": {"r²SCAN+rVV10": [169, 169, 219], "PBEsol": [156, 156, 206], "LDA": [165, 165, 214]}, "its_share_of_the_ions'_permittivity": {"r²SCAN+rVV10": [0.23, 0.23, 0.21], "PBEsol": [0.25, 0.25, 0.24], "LDA": [0.25, 0.25, 0.22]}, "the_cell's_lowest_and_highest_optical_vibration_per_cm": {"PBEsol": [127, 534]}, "gap_eV": {"r²SCAN+rVV10": 3.2, "PBEsol": 2.42, "LDA": 2.7, "HSE06": 4.38, "dielectric-dependent hybrid": 5.07}, "dielectric-dependent_hybrid's_share_of_exact_exchange": 0.245, "space_group": {"r²SCAN+rVV10": "Pmmn", "PBEsol": "Pmmn", "LDA": "Pmmn"}, "a_b_c_A": {"r²SCAN+rVV10": [4.226, 4.226, 4.22], "PBEsol": [4.24, 4.24, 4.237], "LDA": [4.191, 4.191, 4.188]}, "angles_deg": {"r²SCAN+rVV10": [90.0, 90.0, 90.2], "PBEsol": [90.0, 90.0, 90.3], "LDA": [90.0, 90.0, 90.3]}, "volume_per_formula_unit_A3": {"r²SCAN+rVV10": 18.84, "PBEsol": 19.04, "LDA": 18.39}, "mean_polar_shift_of_Mg_along_a_b_c_A": {"r²SCAN+rVV10": [0.0, 0.0, 0.0], "PBEsol": [0.0, 0.0, 0.0], "LDA": [0.0, 0.0, 0.0]}, "what_explains_them_in_r²SCAN+rVV10": {"by_element": {"Mg": {"mean_bond_A": 2.096, "shortest_bond_A": 2.09, "coordination": 6.0, "largest_shift_A": 0.0, "mean_PBEsol_born_charge_along_a_b_c_e": [2.12, 2.12, 1.98]}, "Zn": {"mean_bond_A": 2.127, "shortest_bond_A": 2.11, "coordination": 6.0, "largest_shift_A": 0.01, "mean_PBEsol_born_charge_along_a_b_c_e": [2.2, 2.2, 2.37]}, "O": {"largest_shift_A": 0.04, "mean_PBEsol_born_charge_along_a_b_c_e": [-2.16, -2.16, -2.18]}}, "framework's_bonds": {"ideal": 48, "lost": 0, "new": 0}, "valence_edge": {"over_the_mean_potential_at_the_oxygen_cores_eV": 122.27, "elements'_shares": {"O": 0.72, "Zn": 0.28}}, "conduction_edge": {"over_the_mean_potential_at_the_oxygen_cores_eV": 125.47, "elements'_shares": {"O": 0.44, "Zn": 0.43, "Mg": 0.12}}}, "changes": {"from": "rock-salt MgO, stress-free", "1000 over the mean static permittivity": {"r²SCAN+rVV10": -37.7, "PBEsol": -37.8, "LDA": -40.1, "methods_agree_on_the_sign": "yes"}, "the gap, in eV": {"r²SCAN+rVV10": -2.55, "PBEsol": -2.23, "LDA": -2.34, "HSE06": -2.28, "dielectric-dependent hybrid": -3.04, "methods_agree_on_the_sign": "yes"}}, "r²SCAN+rVV10_structure": {"cell_A": [[0.0, 0.0, 4.22], [4.221, 4.221, 0.0], [-4.232, 4.232, 0.0]], "fractional_positions": {"Mg": "0.0000 0.9992 0.5000; 0.5000 0.2508 0.7500; 0.0000 0.9992 0.0000; 0.5000 0.2508 0.2500", "Zn": "0.0000 0.4984 0.0000; 0.0000 0.4984 0.5000; 0.5000 0.7516 0.7500; 0.5000 0.7516 0.2500", "O": "0.5000 0.0064 0.5000; 0.0000 0.2436 0.7500; 0.5000 0.4952 0.0000; 0.0000 0.2436 0.2500; 0.5000 0.0064 0.0000; 0.0000 0.7548 0.2500; 0.0000 0.7548 0.7500; 0.5000 0.4952 0.5000"}}, "run_times": ["a search with the learned potential PET-MAD, 3 runs (8 to 16 atoms): 26 to 43 s each on 16 vCPUs (AMD EPYC, Intel Xeon).", "PBEsol relaxation in VASP, 6 runs (8 to 16 atoms): 9 to 57 s each on 16 vCPUs (AMD EPYC, Intel Xeon).", "PBEsol forces on displaced atoms in VASP, 2 runs (16 atoms): 86 to 486 s each on 16 vCPUs (AMD EPYC, Intel Xeon).", "r²SCAN+rVV10 relaxation in VASP, 3 runs (8 to 16 atoms): 81 to 502 s each on 16 vCPUs (AMD EPYC, Intel Xeon).", "PBEsol permittivity and Born charges by perturbation theory in VASP, 3 runs (16 atoms): 111 to 329 s each on 16 vCPUs (Intel Xeon).", "r²SCAN+rVV10 forces on displaced atoms in VASP, 3 runs (16 atoms): 383 to 1,617 s each on 16 vCPUs (AMD EPYC).", "r²SCAN+rVV10 forces on a crystal that slides across the grid in VASP (16 atoms): 131 s on 16 vCPUs (Intel Xeon).", "r²SCAN+rVV10 relaxation under constant forces in VASP (16 atoms): 553 s on 16 vCPUs (AMD EPYC).", "r²SCAN+rVV10 levels on a fine mesh in VASP (16 atoms): 178 s on 16 vCPUs (AMD EPYC).", "PBEsol relaxation under constant forces in VASP (16 atoms): 53 s on 16 vCPUs (Intel Xeon).", "PBEsol levels on a fine mesh in VASP, 4 runs (8 to 16 atoms): 38 to 178 s each on 16 vCPUs (AMD EPYC, Intel Xeon).", "LDA relaxation in VASP, 3 runs (8 to 16 atoms): 22 to 199 s each on 16 vCPUs (AMD EPYC, Intel Xeon).", "LDA forces on displaced atoms in VASP, 2 runs (16 atoms): 42 to 221 s each on 16 vCPUs (AMD EPYC, Intel Xeon).", "LDA permittivity and Born charges by perturbation theory in VASP (16 atoms): 158 s on 16 vCPUs (AMD EPYC).", "LDA relaxation under constant forces in VASP (16 atoms): 62 s on 16 vCPUs (Intel Xeon).", "LDA levels on a fine mesh in VASP (16 atoms): 101 s on 16 vCPUs (Intel Xeon).", "HSE06 single point in VASP, 3 runs (8 to 16 atoms): 93 to 183 s each on 32 vCPUs (AMD EPYC, Intel Xeon).", "dielectric-dependent hybrid single point in VASP (16 atoms): 113 s on 32 vCPUs (Intel Xeon)."]}